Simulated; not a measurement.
{"formula": "TiMn2", "space_group": "P6_3/mmc", "property": "relaxed structure and ground state", "method": {"name": "rev-vdW-DF2", "program": "VASP 6.6.1", "in_general": "The crystal is relaxed with density functional theory in VASP, a plane-wave PAW code, using rev-vdW-DF2, a nonlocal van der Waals functional, with spin. DFT starts from a learned potential's guess (PET-MAD or PET-OMat) where that lies near the starting structure, and from the starting structure too where the guess goes far. A few collinear magnetic orders are tried wherever a moment survives, and the relaxation keeps the starting symmetry unless such an order lowers it. All this is at 0 K, for perfectly ordered crystals, without zero-point energy, spin–orbit coupling or a Hubbard U. VASP gives the energies, forces and stresses, and our own optimiser moves the atoms and the cell, with the stress corrected for the finite cutoff."}, "structure": {"cell": {"a": 4.696, "c": 7.769}, "sites": [["Ti", "4f", "1/3", "2/3", 0.063], ["Mn", "2a", 0, 0, 0], ["Mn", "6h", 0.8277, 0.6554, 0.25]], "relaxed_in": "rev-vdW-DF2", "starting_structure": "a measured one from the Crystallography Open Database", "before_relaxation": {"space_group": "P6_3/mmc", "cell": {"a": 4.833, "c": 7.938}, "sites": [["Ti", "4f", "1/3", "2/3", 0.064], ["Mn", "2a", 0, 0, 0], ["Mn", "6h", 0.8279, 0.6558, 0.25]]}}, "values": {"volume_Å3_per_atom": 12.36, "density_g_per_cm3": 7.06, "formation_energy_eV_per_atom": -0.319, "band_gap_eV": 0.0, "magnetic_order": "none"}, "measured": ["Measured at an unlisted temperature: a = 4.833 Å and c = 7.938 Å (Portugaliae physica 17, 173, 1986; COD 1523418). The relaxed volume is 7.6% smaller. In the measured cell, the relaxed fractional coordinates put every atom within 0.01 Å of its measured place."], "notes_on_the_results": {"notes": ["Relaxed TiMn₂: space group P6_3/mmc, 12 atoms in the primitive cell, 12.36 Å³ per atom, 7.06 g/cm³", "Neighbours: Ti has 12 Mn at 2.76 Å and 4 Ti (3 at 2.88 and 1 at 2.90 Å). Mn1 has 6 Mn at 2.39 Å and 6 Ti at 2.76 Å [icosahedron]. Mn2 has 6 Mn (2 at 2.27, 2 at 2.39 and 2 at 2.43 Å) and 6 Ti at 2.76 Å [icosahedron].", "Formation energy: −0.319 eV per atom, from ω-Ti (space group P6/mmm; rev-vdW-DF2 puts this form 11 meV per atom lower than hcp Ti) and antiferromagnetic γ-Mn (space group I4/mmm, not its usual form).", "Magnetism: no moments. No lower state came from starting with parallel or opposed spins. The first, coarse run had moments, which died in the relaxation.", "Band gap (rev-vdW-DF2): none, so it is a metal. The density of states at the Fermi level, averaged over about 0.1 eV, is 1.41 per eV per atom."]}, "run_times": {"this_calculation": ["The learned potential PET-OMat, first guess at the structure, which DFT may not use (12 atoms): 8 s on 4 vCPUs (Intel Xeon).", "VASP, rev-vdW-DF2 single point, 19 runs (12 atoms): from 1.8 min (196 k-points, light settings) to 32 min (196 k-points, spin-polarised, light settings) on 16 vCPUs, summing to 2.6 h.", "VASP, rev-vdW-DF2 single point, 11 runs (24 atoms, spin-polarised): from 7.9 min (98 k-points, light settings) to 2.6 h (96 k-points, light settings) on 32 vCPUs, summing to 8.0 h.", "The learned potential PET-OMat, finite-difference Hessian to precondition DFT's relaxation, 8 runs: from 7 s to 11 s (both of those: 12 atoms) on 4 vCPUs, summing to 72 s.", "VASP, rev-vdW-DF2 relaxation, 8 runs (12 atoms): from 10 min (500 k-points, 3 steps) to 35 min (144 k-points, spin-polarised, 6 steps) on 16 vCPUs, summing to 2.9 h.", "VASP, rev-vdW-DF2 relaxation (24 atoms, 250 k-points, spin-polarised, 3 steps): 1.9 h on 32 vCPUs (AMD EPYC).", "VASP, rev-vdW-DF2 single point with band energies (12 atoms, 405 k-points, bands at 88 k-points): 8.7 min on 16 vCPUs (AMD EPYC).", "Together these used 409 vCPU-hours."]}}